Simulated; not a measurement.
{"formula": "Sr5Co2N4", "space_group": "P4/ncc", "property": "electronic permittivity and Born charges", "method": {"name": "HSE06 perturbation theory, with the ions held, on the structure from r²SCAN, in its magnetic order", "program": "dft", "known_error": "In our tests of HSE06 on 15 magnetic insulators, beside four in which it gave no value or didn't finish, the electronic permittivity was typically 6% from the measured one, and no crystal's mean error was much over 10%, except in two compounds of Eu, whose values were 20 and 51% too high."}, "notes": ["The indices and the reflectance, at normal incidence, hold well below the gap and above the vibrations, and the polarisability is by Clausius and Mossotti's relation. A single permittivity is a mean over directions, and the single index and the reflectance follow from the mean electronic permittivity. The principal indices are listed lowest first, and the birefringence is their spread.", "Tensors have x along a and y in the plane of a and b, and a Born tensor is that of the atom at its site's listed position, with a row for each direction of the field. An element's sites are numbered in the structure's order.", "The structure's stability wasn't tested in HSE06.", "The remaining notes are on the crystal's structure and ground state.", "r²SCAN can choose the wrong magnetic order, or give one to a crystal that really has none."], "caution": "Some of these results are doubtful; see the notes after them.", "values": {"electronic_permittivity": 5.76, "refractive_index": 2.4, "principal_refractive_indices": [2.396, 2.396, 2.407], "birefringence": 0.011, "reflectance_below_the_gap": 0.17, "electronic_polarisability_Å3_per_formula_unit": 33.9, "electronic_permittivity_tensor": [[5.74, 0, 0], [0, 5.74, 0], [0, 0, 5.79]], "born_charges_e": [{"site": "Sr1", "mean": 2.47, "tensor": [[3.08, 0, 0], [0, 3.08, 0], [0, 0, 1.24]]}, {"site": "Sr2", "mean": 2.25, "tensor": [[1.91, 0.42, 0.03], [0.42, 2.34, -0.06], [0.15, -0.1, 2.49]]}, {"site": "Co", "mean": -0.89, "tensor": [[-2.2, -0.09, -0.92], [-0.09, -2.2, -0.92], [-0.83, -0.83, 1.74]]}, {"site": "N", "mean": -2.42, "tensor": [[-1.74, -0.22, 0.29], [-0.26, -1.85, -0.37], [0.13, -0.44, -3.67]]}]}, "structure": {"origin_choice": 2, "cell": {"a": 8.659, "c": 12.354}, "sites": [["Sr", "4c", 0.25, 0.25, 0.1542], ["Sr", "16g", 0.0765, 0.6324, 0.0987], ["Co", "8f", 0.0908, 0.9092, 0.25], ["N", "16g", 0.0479, 0.6415, 0.8873]], "relaxed_in": "r²SCAN", "starting_structure": "a measured one from the Crystallography Open Database"}, "ground_state": {"method": "r²SCAN", "program": "dft", "energy_above_hull_meV_per_atom": 0, "magnetic_order": "antiferromagnetic"}, "notes_on_the_results": {"notes": ["Where the gap without exact exchange is narrow or closed, as it is here, HSE06's electronic permittivity can be far off.", "The remaining notes are on the crystal's structure and ground state.", "Without a U, the gap in r²SCAN of a compound with moments on an open d shell can be several times too narrow."]}, "run_times": {"this_property": ["HSE06 single point (44 atoms, 8 k-points, spin-polarised): 3.0 min on 16 vCPUs (AMD EPYC).", "HSE06 DFPT permittivity and Born charges with their ground state (44 atoms, 8 k-points, further k-points of its own for the field's response, spin-polarised): 29 min on 32 vCPUs (AMD EPYC).", "Together these used 16 vCPU-hours."]}}